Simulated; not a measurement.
{"formula": "PaAgSbN", "space_group": "P4/nmm", "property": "band gap", "method": {"name": "HSE06, without phonons or spin–orbit coupling, but for the values that name the coupling", "program": "dft", "known_error": "In our tests HSE06 closed several narrow gaps, of up to 0.3 eV, and an optical one of 0.75 eV. A zero can also be false where the real crystal has a lower symmetry."}, "notes": ["The calculation keeps the crystal's symmetry, so it could miss a gap that needs orbitals or charges to order, or atoms to pair.", "The remaining notes are on the crystal's structure and ground state.", "Few compounds of Pa have been made, so a missing competing phase is likelier than usual.", "DFT can miss strong correlation in the 5f bands of protactinium, so the real states at the Fermi level may be quite different."], "caution": "The crystal's structure or ground state is in some doubt; see the notes after the results.", "structure": {"origin_choice": 2, "cell": {"a": 4.01, "c": 9.731}, "sites": [["Pa", "2c", 0.25, 0.25, 0.3811], ["Ag", "2a", 0.75, 0.25, 0], ["Sb", "2c", 0.25, 0.25, 0.7885], ["N", "2b", 0.75, 0.25, 0.5]], "relaxed_in": "r²SCAN", "starting_structure": "a calculated one from the Alexandria database"}, "values": {"band_gap_eV": 0.0, "band_gap_with_spin_orbit_eV": 0.0}, "ground_state": {"method": "r²SCAN", "program": "dft", "energy_above_hull_meV_per_atom": 0, "band_gap_eV": 0.0, "band_gap_with_spin_orbit_eV": 0.0, "magnetic_order": "none"}, "notes_on_the_results": {"notes": ["The valence and conduction bands overlap, by at least 0.26 eV.", "When HSE06 is made self-consistent with spin–orbit coupling, any gap is still under 0.05 eV.", "The remaining notes are on the crystal's structure and ground state.", "The ground state's bands, in r²SCAN, touch or overlap only slightly, and that functional can close a real gap.", "Spin–orbit coupling takes the ground state's density of states at the Fermi level from 0.09 to 0.06 per eV per atom."]}, "run_times": {"this_property": ["HSE06 single point with band energies (8 atoms, 147 k-points, bands at 9 k-points): 1.8 min on 16 vCPUs (Intel Xeon).", "HSE06 single point (8 atoms, 147 k-points): 54 s on 16 vCPUs (Intel Xeon).", "HSE06+SOC single point with band energies (8 atoms, 147 k-points, bands at 2 k-points): 5.0 min on 32 vCPUs (Intel Xeon).", "Together these used 3.4 vCPU-hours."]}}